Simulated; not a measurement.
{"formula": "GdYV2O8", "space_group": "I-4m2", "property": "Mössbauer parameters", "of": {"nucleus": "155Gd"}, "method": {"name": "r²SCAN", "program": "our DFT code", "known_error": "In our tests its isomer shifts missed 17 measured ones by 0.02 mm/s on average, of a range of 0.7."}, "notes": ["The parameters are for atoms at rest. Velocities are for the γ ray of 86.5 keV. The coupling is eQVzz, for the ground level's tabulated quadrupole moment Q of +1270 mb (Stone, IAEA, INDC(NDS)-0833, 2021).", "The isomer shift is against a source in SmPd₃, from the density at the nucleus by a straight line that is fitted to the measured shifts of 17 sites. Thirteen of those sites are in closely related silicides, and none is in an oxide. In our tests on three metals, Vzz was 0.4 to 1.6 times the measured one.", "Spin–orbit coupling is left out, which can move the gradients at and beside Gd. In our tests it moved some heavy elements' by next to nothing, and Bi's in Bi₂Se₃ by over half.", "The gradients are those of the magnetic state, whose order, uneven filling of the orbitals or slight distortion can give a site a gradient or an asymmetry that the structure's symmetry forbids.", "These calculations were built for searches that have targets. A number that is said to meet or count for no target, or not to be judged, is one that we don't rely on.", "The remaining notes are on the crystal's structure and ground state.", "In a wide-gap oxide of Ti, V, Nb, Ta, Mo or W, the gap in r²SCAN is typically 0 to 15% below the measured edge of absorption, by our tests.", "r²SCAN can choose the wrong magnetic order, or give one to a crystal that really has none."], "caution": "The crystal's structure or ground state is in some doubt; see the notes after the results.", "values": {"sites": {"Gd": {"isomer_shift_mm_per_s": 0.59, "quadrupole_coupling_mm_per_s": 3.36, "Vzz_1e21_V_per_m2": 7.63, "asymmetry": 0, "Vzz_axis": "along c"}}}, "structure": {"cell": {"a": 7.173, "c": 6.311}, "sites": [["Gd", "2a", 0, 0, 0], ["Y", "2c", 0, 0.5, 0.25], ["V", "2b", 0, 0, 0.5], ["V", "2d", 0, 0.5, 0.75], ["O", "8i", 0.1843, 0, 0.6713], ["O", "8i", 0.318, 0, 0.0759]], "relaxed_in": "r²SCAN", "starting_structure": "a calculated one from the Materials Project"}, "ground_state": {"method": "r²SCAN", "program": "our DFT code", "energy_above_hull_meV_per_atom": 1, "magnetic_order": "ferromagnetic", "kind_of_order_is_decided_in_this_method": false}, "repeats": [{"of": "a Mössbauer calculation", "report": ["Mössbauer parameters of ¹⁵⁵Gd, by VASP in r²SCAN, for the crystal at rest. Every atom is held where it was in our DFT code's calculation of the quadrupole splitting.", "Gd: quadrupole coupling eQVzz +3.27 mm/s, from Vzz = +7.44 along c and η = 0.", "Vzz is in 10²¹ V/m², and the coupling is for Q = +1270 mb, which is the ground level's.", "Spin–orbit coupling is left out, which can move the gradients at and beside Gd.", "By ABINIT in r²SCAN, with every atom held where it was in our DFT code's calculation, the isomer shift of ¹⁵⁵Gd is +0.35 mm/s at Gd. ABINIT freezes the core electrons, so it has a straight-line calibration of its own, which misses 17 measured sites by 0.03 mm/s on average. By ABINIT in r²SCAN the crystal has a gap, with moments of up to 0.97 μB, so these values are of another state than our DFT code's in r²SCAN. ABINIT's shift of +0.35 mm/s isn't judged, since a 4f moment collapsed while its electrons were settling.", "The number of sites follows from the structure, which the repeat holds, so it isn't checked."], "run_times": {"this_calculation": ["ABINIT, r²SCAN electron densities at the nuclei with their ground state (12 atoms, 4×4×4 k-mesh, spin-polarised): 14 min on 16 vCPUs (AMD EPYC)."]}}], "notes_on_the_results": {"notes": ["No hyperfine field is given, since in our tests at Eu and Gd its contact part was 3 to 8 times the whole measured field.", "The remaining notes are on the crystal's structure and ground state.", "The magnetic order is undecided, since the lowest states are too close to rank with confidence."]}}